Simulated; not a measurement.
{"formula": "NbCr2", "space_group": "Fd-3m", "property": "the elastic constants, and the bulk, shear and Young's moduli", "method": {"name": "small strains, starting from the crystal as relaxed in rVV10", "program": "VASP 6.6.1", "run_in": "rVV10", "as_run": ["VASP strained the relaxed crystal, in rVV10."], "in_general": "The cell is strained slightly along each independent direction, its atoms are relaxed, and the elastic constants are read from the stresses, in the ground state's own method and magnetic order. The moduli are Hill's means for a dense polycrystal at 0 K. They say how a perfect crystal gives at first, and nothing of when it yields or breaks. Our DFT code, VASP or ABINIT gives the forces and stresses, and our own scripts fit the constants to them. Outside our DFT code they also relax the atoms, and they correct VASP's stress for its cutoff."}, "notes": ["VASP strained the relaxed crystal, in rVV10."], "structure": {"origin_choice": 2, "cell": {"a": 6.982}, "sites": [["Nb", "8a", 0.125, 0.125, 0.125], ["Cr", "16d", 0.5, 0.5, 0.5]], "relaxed_in": "rVV10", "starting_structure": "a measured one from the Crystallography Open Database"}, "values": {"bulk_modulus_in_GPa": 227, "shear_modulus_in_GPa": 67, "Young's_modulus_in_GPa": 183}, "notes_on_the_results": {"notes": ["Elastic constants in GPa (atoms relaxed under strains of about 2%): C₁₁ = 306, C₁₂ = 188, C₄₄ = 73.2.", "A polycrystal, by Hill's mean: bulk modulus 227 GPa, shear modulus 67.1 GPa, Young's modulus 183 GPa, Poisson's ratio 0.37."]}, "run_times": {"this_calculation": ["The learned potential PET-OMat, finite-difference Hessian to precondition DFT's relaxation, 2 runs (6 atoms): 10 to 11 s each on 4 vCPUs (AMD EPYC).", "VASP, rVV10 relaxation in a fixed cell for the elastic constants, 2 runs (6 atoms, 14×14×14 k-mesh): 12 min (2 steps) and 15 min (3 steps) on 16 vCPUs (AMD EPYC).", "Together these used 7.0 vCPU-hours."]}}